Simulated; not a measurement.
{"formula": "TiF", "space_group": "P3m1", "property": "orbital make-up of the electronic states", "method": {"name": "r²SCAN+U+rVV10 (U = 1.4 eV on Ti), with Löwdin's projections of the states", "program": "our DFT code", "known_error": "In our tests on eleven compounds of Cr to Ni, VASP's U, which acts on other orbitals than our DFT code's, gave the d states 1 to 9 points more of the valence edge, in one made the lowest empty state another band's, and moved the d states' centre up by up to 0.4 eV and the anion's p down by up to 0.6 in the five where those were compared, while another choice of orbitals often changes a share by 10 to 60% of itself."}, "notes": ["Our DFT code projects the states on free atoms' orbitals, made orthogonal by Löwdin's method, and our own script averages over energy, so counts and shares are approximate.", "A shell's centre is the mean energy of the middle 80% of its filled states, over all its element's atoms, and its marks are the means around their 10% and 90% points. Its count includes its share of the bonds, so a formally empty shell has one too.", "What a shell has below the lowest energy that is counted, as in the 2s bands of N, O and F, is left out, so its count can be short.", "Energies are from the Fermi level, and states are counted down to −12 eV. A shell may have gaps between its marks, so its centre is a mean and needn't be a level. Weight in a distant band can pull a mark far out, and the centre too.", "The U lowers the filled states of the shell that it acts on and raises the empty ones, so these figures depend on its size.", "Densities of states are of both spins, and are converged to about 5%, except beside narrow peaks and in dips. Those at the Fermi level are averaged over about 0.1 eV, so beside a steep edge they take in its tail.", "Most metals' empty p shells aren't projected on, so their neighbours' counts and shares take in part of that weight.", "The remaining notes are on the crystal's structure and ground state.", "r²SCAN+U+rVV10 can choose the wrong magnetic order, or give one to a crystal that really has none.", "A U can give moments to a compound with one d electron that really has none, as it does the metal SrVO₃, and VO₂, whose ions really pair."], "caution": "The crystal's structure or ground state is in some doubt; see the notes after the results.", "values": {"filled_shells": {"Ti 3d": {"electrons_per_atom": 2.6, "centre_eV": -1.86, "lower_mark_eV": -6.6, "upper_mark_eV": -0.7}, "F 2p": {"electrons_per_atom": 5.6, "centre_eV": -7.67, "lower_mark_eV": -8.5, "upper_mark_eV": -7.0}}, "states_at_the_fermi_level_per_eV_per_atom": 0.14, "mean_states_per_eV_per_atom_in_ranges_from_the_fermi_level": {"−1.5 to 0 eV": 0.37, "−0.3 to 0 eV": 0.14, "0 to 0.3 eV": 0.18, "0 to 1.5 eV": 0.59}, "shares_at_the_fermi_level_percent": {"Ti 3d": 96, "F 2p": 4}, "states_at_the_fermi_level_per_eV_per_atom_of_its_element": {"Ti 3d": 0.27, "F 2p": 0.01}}, "structure": {"cell": {"a": 2.969, "c": 7.113}, "sites": [["Ti", "1a", 0, 0, 0], ["Ti", "1b", "1/3", "2/3", 0.3293], ["F", "1a", 0, 0, 0.5045], ["F", "1c", "2/3", "1/3", 0.8288]], "relaxed_in": "r²SCAN+U+rVV10 (U = 1.4 eV on Ti)", "starting_structure": "a calculated one from the Alexandria database"}, "ground_state": {"method": "r²SCAN+U+rVV10", "program": "our DFT code", "energy_above_hull_meV_per_atom": 319, "magnetic_order": "ferrimagnetic", "kind_of_order_is_decided_in_this_method": false}, "notes_on_the_results": {"notes": ["Within 1.5 eV of the Fermi level the density of states, per eV and atom and averaged over about 0.1 eV, is highest (1.38) at +1.40 eV. Within 1.5 eV of the Fermi level it is lowest (0.13) at −0.10 eV.", "The remaining notes are on the crystal's structure and ground state.", "Another structure of this formula, one from Alexandria in space group C2/m, lies 35 meV per atom below the crystal.", "The lowest calculated mixture of competing phases rests on the fitted energy of Ti, with which that metal's compounds are usually off by 0.1 eV for each of its atoms, and seldom by over 0.3. Alloys and other metal-rich compounds of Ti are left out in r²SCAN+U+rVV10, and one of them might lower the mixture.", "Its opposed Ti moments are equal, as in an antiferromagnet, and it counts as ferrimagnetic only because no symmetry relates their sites.", "The electrons with a U may settle in several states, and this is the lowest that a search found in this cell.", "The crystal comes out as a metal with its U, which suits insulators: a U favours moments, and an order of charges or orbitals that would open a gap can be missed."]}, "run_times": {"this_property": ["Our DFT code, r²SCAN+U+rVV10 single point with density of states (4 atoms, 980 k-points, 5,625-point k-mesh for the density of states, spin-polarised): 27 s on 16 vCPUs (Intel Xeon)."]}}